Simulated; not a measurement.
{"series": "Wet etching by HF, with 3 further water molecules: Ge–OSiH₃, with OH or F on the centre", "what_changes": "the number of F groups on the centre", "about": "These values are gathered from the members' own records, and the series may have further members that aren't given here. A pair of members is compared in the methods that have both. The methods disagree on it if two put it in opposite orders, each by more than any stated margin, and it's otherwise too close to tell if one is within that margin. Signs are counted likewise. A percentage is null where the mean size is within the margin. Agreement between methods doesn't show that they're right.", "quantities": [{"quantity": "the free-energy barrier at 25 °C, in kJ/mol, as the largest rise from the separate reactants, their complex or an intermediate", "methods_and_checks": ["Each cluster is a free molecule, whose name gives the bond that breaks after a dash, or as atoms 1 and 2 of its SMILES, and one step's rate isn't a film's etch rate. The functionals' values are def2-TZVPD single points by PySCF 2.15.1, in SMD water unless another continuum is named, on B3LYP-D4's structures, which a learned potential proposed, and with B3LYP-D4's vibrations. Any CCSD(T) is Psi4 1.11's DLPNO, with MP2's correction to the basis limit and ωB97M-V's solvation. The separate reactants are the cluster alone, and the etchant with its waters, each at 1 mol/L but for water, which is pure. Every method's barrier is along the path whose top is the lowest found by ωB97M-V, though it may start from a minimum beside that path, and every method's highest free energy is on that same path, which needn't be the lowest by the other methods. These calculations missed their check against measurements. ωB97M-V's barriers are 13 kJ/mol (17%) off on average for molecules in water, and order 49 of 53 clearly different pairs rightly, but its differences are about as far off as the measured ones are large. Against films' etch rates it's 27 kJ/mol (30%) off for Si, Ge and their compounds, and 44 (54%) too low for metals' oxides. It orders only 24 of 35 clear pairs of films rightly, and wrongly makes nitride faster than silica in dilute HF, and Ge slower than Si in H₂O₂."], "members": [{"member": "Ge(OH)₃–OSiH₃", "note": "Associative.", "ωB97M-V": 34.7, "PBE0-D3(BJ)": 34.8, "r²SCAN-D4": 25.5, "LC-ωPBE-D3(BJ)": 38.1, "CCSD(T)": 47.9, "ωB97M-V in C-PCM": 38.4}, {"member": "Ge(OH)₂F–OSiH₃", "note": "Associative.", "ωB97M-V": 28.2, "r²SCAN-D4": 35.3, "LC-ωPBE-D3(BJ)": 35.6, "ωB97M-V in C-PCM": 33.6}, {"member": "Ge(OH)F₂–OSiH₃", "note": "Associative. Its record lists a doubt.", "ωB97M-V": 38.9, "PBE0-D3(BJ)": 37.0, "r²SCAN-D4": 41.0, "LC-ωPBE-D3(BJ)": 39.4, "ωB97M-V in C-PCM": 38.7}, {"member": "GeF₃–OSiH₃", "note": "Associative.", "ωB97M-V": 44.6, "PBE0-D3(BJ)": 37.8, "r²SCAN-D4": 42.1, "LC-ωPBE-D3(BJ)": 41.5, "ωB97M-V in C-PCM": 47.2}]}, {"quantity": "the path's highest free energy above the separate reactants at 25 °C, in kJ/mol", "methods_and_checks": ["Each cluster is a free molecule, whose name gives the bond that breaks after a dash, or as atoms 1 and 2 of its SMILES, and one step's rate isn't a film's etch rate. The functionals' values are def2-TZVPD single points by PySCF 2.15.1, in SMD water unless another continuum is named, on B3LYP-D4's structures, which a learned potential proposed, and with B3LYP-D4's vibrations. Any CCSD(T) is Psi4 1.11's DLPNO, with MP2's correction to the basis limit and ωB97M-V's solvation. The separate reactants are the cluster alone, and the etchant with its waters, each at 1 mol/L but for water, which is pure. Every method's barrier is along the path whose top is the lowest found by ωB97M-V, though it may start from a minimum beside that path, and every method's highest free energy is on that same path, which needn't be the lowest by the other methods. These calculations missed their check against measurements. ωB97M-V's barriers are 13 kJ/mol (17%) off on average for molecules in water, and order 49 of 53 clearly different pairs rightly, but its differences are about as far off as the measured ones are large. Against films' etch rates it's 27 kJ/mol (30%) off for Si, Ge and their compounds, and 44 (54%) too low for metals' oxides. It orders only 24 of 35 clear pairs of films rightly, and wrongly makes nitride faster than silica in dilute HF, and Ge slower than Si in H₂O₂."], "members": [{"member": "Ge(OH)₃–OSiH₃", "ωB97M-V": 34.7, "PBE0-D3(BJ)": 34.8, "r²SCAN-D4": 25.2, "LC-ωPBE-D3(BJ)": 38.1, "CCSD(T)": 47.9, "ωB97M-V in C-PCM": 38.4}, {"member": "Ge(OH)₂F–OSiH₃", "ωB97M-V": 26.9, "r²SCAN-D4": 22.8, "LC-ωPBE-D3(BJ)": 35.6, "ωB97M-V in C-PCM": 33.6}, {"member": "Ge(OH)F₂–OSiH₃", "ωB97M-V": 21.8, "PBE0-D3(BJ)": 24.0, "r²SCAN-D4": 15.3, "LC-ωPBE-D3(BJ)": 26.6, "ωB97M-V in C-PCM": 26.7}, {"member": "GeF₃–OSiH₃", "ωB97M-V": 30.1, "PBE0-D3(BJ)": 31.9, "r²SCAN-D4": 26.3, "LC-ωPBE-D3(BJ)": 31.7, "ωB97M-V in C-PCM": 35.6}]}, {"quantity": "the free energy of the whole reaction with the neutral reagent, between separate molecules with no explicit water at 25 °C, in kJ/mol", "methods_and_checks": ["Each cluster is a free molecule, whose name gives the bond that breaks after a dash, or as atoms 1 and 2 of its SMILES, and one step's rate isn't a film's etch rate. The functionals' values are def2-TZVPD single points by PySCF 2.15.1, in SMD water unless another continuum is named, on B3LYP-D4's structures, which a learned potential proposed, and with B3LYP-D4's vibrations. Any CCSD(T) is Psi4 1.11's DLPNO, with MP2's correction to the basis limit and ωB97M-V's solvation. The separate reactants are the cluster alone, and the etchant with its waters, each at 1 mol/L but for water, which is pure.", "Against eight measured equilibria, ωB97M-V's net reactions are 28 kJ/mol (109%) too favourable for the four in which HF replaces a borate's OH, and 6 (47%) off on average for the rest.", "Against the NBS tables (Wagman et al., J. Phys. Chem. Ref. Data 11, Suppl. 2, 1982), ωB97M-V in SMD hydrates a lone HF 14 kJ/mol (43%) too weakly, and a water 4 kJ/mol (16%) too strongly, which by itself makes the side with HF too high."], "members": [{"member": "Ge(OH)₃–OSiH₃", "ωB97M-V": -21.6, "PBE0-D3(BJ)": -20.3, "r²SCAN-D4": -24.2, "LC-ωPBE-D3(BJ)": -19.8, "CCSD(T)": -17.1, "ωB97M-V in C-PCM": -17.2}, {"member": "Ge(OH)₂F–OSiH₃", "ωB97M-V": -17.1, "PBE0-D3(BJ)": -16.2, "r²SCAN-D4": -21.1, "LC-ωPBE-D3(BJ)": -15.0, "CCSD(T)": -12.5, "ωB97M-V in C-PCM": -11.9}, {"member": "Ge(OH)F₂–OSiH₃", "ωB97M-V": -11.1, "PBE0-D3(BJ)": -10.2, "r²SCAN-D4": -15.3, "LC-ωPBE-D3(BJ)": -8.7, "CCSD(T)": -6.9, "ωB97M-V in C-PCM": -4.9}, {"member": "GeF₃–OSiH₃", "ωB97M-V": -3.0, "PBE0-D3(BJ)": -2.0, "r²SCAN-D4": -7.4, "LC-ωPBE-D3(BJ)": -0.4, "CCSD(T)": 1.3, "ωB97M-V in C-PCM": 3.7}], "agreement": {"margin": 4.0, "all methods": {"on_each_member's_sign": {"agree": 3, "disagree": 0, "too_close_to_tell": 1}, "on_each_pair's_order": {"agree": 5, "disagree": 0, "too_close_to_tell": 1}}, "PBE0-D3(BJ) against ωB97M-V": {"on_each_member's_sign": {"agree": 3, "disagree": 0, "too_close_to_tell": 1}, "on_each_pair's_order": {"agree": 6, "disagree": 0}, "mean_difference": 1.03, "mean_absolute_difference_as_percent_of_the_mean_size": 7.8, "mean_absolute_difference_in_changes_between_members_as_percent_of_their_mean_size": 2.1}, "r²SCAN-D4 against ωB97M-V": {"on_each_member's_sign": {"agree": 3, "disagree": 0, "too_close_to_tell": 1}, "on_each_pair's_order": {"agree": 5, "disagree": 0, "too_close_to_tell": 1}, "mean_difference": -3.8, "mean_absolute_difference_as_percent_of_the_mean_size": 28.8, "mean_absolute_difference_in_changes_between_members_as_percent_of_their_mean_size": 9.1}, "LC-ωPBE-D3(BJ) against ωB97M-V": {"on_each_member's_sign": {"agree": 3, "disagree": 0, "too_close_to_tell": 1}, "on_each_pair's_order": {"agree": 6, "disagree": 0}, "mean_difference": 2.23, "mean_absolute_difference_as_percent_of_the_mean_size": 16.9, "mean_absolute_difference_in_changes_between_members_as_percent_of_their_mean_size": 4.4}, "CCSD(T) against ωB97M-V": {"on_each_member's_sign": {"agree": 3, "disagree": 0, "too_close_to_tell": 1}, "on_each_pair's_order": {"agree": 6, "disagree": 0}, "mean_difference": 4.4, "mean_absolute_difference_as_percent_of_the_mean_size": 33.3, "mean_absolute_difference_in_changes_between_members_as_percent_of_their_mean_size": 2.3}, "ωB97M-V in C-PCM against ωB97M-V": {"on_each_member's_sign": {"agree": 3, "disagree": 0, "too_close_to_tell": 1}, "on_each_pair's_order": {"agree": 6, "disagree": 0}, "mean_difference": 5.63, "mean_absolute_difference_as_percent_of_the_mean_size": 42.6, "mean_absolute_difference_in_changes_between_members_as_percent_of_their_mean_size": 12.8}}}]}